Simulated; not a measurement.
{"formula": "Sc2O3", "space_group": "C2/m", "property": "Raman spectrum", "method": {"name": "harmonic modes at Γ, from force constants, Born charges and Raman tensors by perturbation theory in r²SCAN, with Placzek's formula for a powder's areas at 532 nm and 300 K, off resonance", "program": "The DFT code, with our own scripts for the modes, their symmetries and their areas", "known_error": "In our tests on 40 insulators, half of 110 measured Raman lines were met within 1.4%, and nine in ten within 7%; the line of largest area was the one that is measured strongest in 8 of 10 crystals (whose spectra we took from memory), and no efficiency was set against a measured one."}, "notes": ["Strongest means of largest area. Widths aren't calculated, and a narrow line may stand taller.", "Only a few kinds of bond are examined in naming a mode's motion, so it may also stretch others.", "The remaining notes are on the crystal's structure and ground state.", "The gap in r²SCAN is typically 20 to 30% too narrow, by our tests."], "caution": "Some of these results are doubtful; see the notes after them.", "structure": {"cell": {"a": 13.244, "b": 3.192, "c": 7.995, "beta": 100.61}, "sites": [["Sc", "4i", 0.1358, 0, 0.4867], ["Sc", "4i", 0.1917, 0, 0.1365], ["Sc", "4i", 0.4689, 0, 0.184], ["O", "2a", 0, 0, 0], ["O", "4i", 0.033, 0, 0.6586], ["O", "4i", 0.2907, 0, 0.3785], ["O", "4i", 0.3263, 0, 0.0349], ["O", "4i", 0.3741, 0, 0.7206]], "relaxed_in": "r²SCAN", "starting_structure": "a calculated one from the Open Quantum Materials Database"}, "values": {"lines_allowed_by_symmetry": 21, "strongest_line_cm-1": 199, "strongest_line_percent_of_area": 13, "strongest_line_efficiency_1e-9_per_cm_per_sr": 88, "total_efficiency_1e-9_per_cm_per_sr": 690, "lines": [{"frequency_cm-1": 120, "symmetry": "Bg", "area_percent_of_strongest": 28, "kinetic_energy_and_motion": "Sc 80%, O 20%"}, {"frequency_cm-1": 153, "symmetry": "Ag", "area_percent_of_strongest": 29, "kinetic_energy_and_motion": "Sc 73%, O 27%"}, {"frequency_cm-1": 180, "symmetry": "Bg", "area_percent_of_strongest": 58, "kinetic_energy_and_motion": "Sc 90%"}, {"frequency_cm-1": 199, "symmetry": "Ag", "area_percent_of_strongest": 100, "kinetic_energy_and_motion": "Sc 60%, O 40%"}, {"frequency_cm-1": 216, "symmetry": "Bg", "area_percent_of_strongest": 2, "kinetic_energy_and_motion": "Sc 92%"}, {"frequency_cm-1": 229, "symmetry": "Ag", "area_percent_of_strongest": 15, "kinetic_energy_and_motion": "Sc 78%, O 22%"}, {"frequency_cm-1": 245, "symmetry": "Ag", "area_percent_of_strongest": 34, "kinetic_energy_and_motion": "Sc 63%, O 37%"}, {"frequency_cm-1": 296, "symmetry": "Ag", "area_percent_of_strongest": 31, "kinetic_energy_and_motion": "O 52%, Sc 48%"}, {"frequency_cm-1": 332, "symmetry": "Bg", "area_percent_of_strongest": 50, "kinetic_energy_and_motion": "O 88%; stretches Sc–O"}, {"frequency_cm-1": 356, "symmetry": "Ag", "area_percent_of_strongest": 39, "kinetic_energy_and_motion": "Sc 75%, O 25%"}, {"frequency_cm-1": 384, "symmetry": "Ag", "area_percent_of_strongest": 37, "kinetic_energy_and_motion": "Sc 56%, O 44%"}, {"frequency_cm-1": 394, "symmetry": "Ag", "area_percent_of_strongest": 34, "kinetic_energy_and_motion": "Sc 51%, O 49%"}, {"frequency_cm-1": 437, "symmetry": "Bg", "area_percent_of_strongest": 22, "kinetic_energy_and_motion": "O 90%; stretches Sc–O"}, {"frequency_cm-1": 453, "symmetry": "Ag", "area_percent_of_strongest": 35, "kinetic_energy_and_motion": "O 68%, Sc 32%"}, {"frequency_cm-1": 462, "symmetry": "Bg", "area_percent_of_strongest": 66, "kinetic_energy_and_motion": "O 90%; stretches Sc–O"}, {"frequency_cm-1": 476, "symmetry": "Bg", "area_percent_of_strongest": 41, "kinetic_energy_and_motion": "O 94%"}, {"frequency_cm-1": 481, "symmetry": "Ag", "area_percent_of_strongest": 38, "kinetic_energy_and_motion": "O 92%"}, {"frequency_cm-1": 547, "symmetry": "Ag", "area_percent_of_strongest": 67, "kinetic_energy_and_motion": "O 82%, Sc 18%; stretches Sc–O"}, {"frequency_cm-1": 568, "symmetry": "Ag", "area_percent_of_strongest": 38, "kinetic_energy_and_motion": "O 87%; stretches Sc–O"}, {"frequency_cm-1": 677, "symmetry": "Ag", "area_percent_of_strongest": 7, "kinetic_energy_and_motion": "O 94%; stretches Sc–O"}, {"frequency_cm-1": 686, "symmetry": "Ag", "area_percent_of_strongest": 10, "kinetic_energy_and_motion": "O 82%, Sc 18%; stretches Sc–O"}], "optical_modes_by_where_symmetry_allows_them": {"Raman": "14Ag + 7Bg", "infrared": "7Au + 14Bu"}, "mean_electronic_permittivity": 4.63}, "measured": ["Measured on Sc2O3 (Ia-3): electronic permittivity 3.96 (square of refractive index).", "Measured on Sc2O3 (Ia-3): electronic permittivity 4 (square of refractive index).", "Measured on Sc2O3 (Ia-3): electronic permittivity 4 (from n squared)."], "ground_state": {"method": "r²SCAN", "program": "dft", "energy_above_hull_meV_per_atom": 66, "magnetic_order": "none"}, "notes_on_the_results": {"notes": ["The line at 547 cm⁻¹ is 67% as strong as the strongest, so the calculation's error could make them change places.", "In the vibration at 199 cm⁻¹, with the largest move of an atom taken as 0.1 Å, the first-order changes of length include −0.05 to +0.08 Å for Sc–O (2.04 to 2.37 Å long, and changing most at 2.13).", "For the three strongest lines, the sites with at least 15% of the kinetic energy are: Sc3 (33%), Sc2 (19%) and O5 (17%) in the Ag line at 199 cm⁻¹; O3 (31%), O2 (27%) and O5 (20%) in the Ag line at 547 cm⁻¹; O2 (46%) and O3 (44%) in the Bg line at 462 cm⁻¹. An element's sites are numbered in the structure's order.", "A separate calculation of its harmonic spectrum, by frozen waves, found no imaginary mode at its own wavevectors.", "The remaining notes are on the crystal's structure and ground state.", "The crystal lies 66 meV per atom above another structure of this formula, a measured one (COD 4501808) in space group Ia-3."]}, "run_times": {"this_property": ["r²SCAN DFPT Γ-point phonons, permittivity and Born charges with their ground state (15 atoms, 60 k-points, further k-points of its own for the field's response): 23 s on 16 vCPUs (AMD EPYC).", "r²SCAN DFPT Raman tensors and χ⁽²⁾ with their ground state (15 atoms, 50 k-points, 108-point k-mesh for the density and further k-points of its own for the field's response): 40 s on 16 vCPUs (AMD EPYC).", "Together these used 17 vCPU-minutes."]}}